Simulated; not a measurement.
{"formula": "Ca4PdZn", "space_group": "P4/mmm", "property": "orbital make-up of the electronic states", "method": {"name": "r²SCAN, with Löwdin's projections of the states", "program": "our DFT code", "known_error": "In our tests on 61 crystals, our DFT code and VASP agreed within 0.05 eV on a centre and 1 point on a share nine times in ten, but another choice of orbitals often changes a share by 10 to 60% of itself, and typically moves a centre by 0.1 eV, or by 0.3 for an early metal's d and 0.7 for a metal's p."}, "notes": ["Our DFT code projects the states on free atoms' orbitals, made orthogonal by Löwdin's method, and our own script averages over energy, so counts and shares are approximate.", "A shell's centre is the mean energy of the middle 80% of its filled states, over all its element's atoms, and its marks are the means around their 10% and 90% points. Its count includes its share of the bonds, so a formally empty shell has one too.", "In our tests against measurement (in arXiv:1505.05245 and arXiv:2007.11150), r²SCAN put the d states of Zn and Cd 1.6 to 3.2 eV too high.", "Energies are from the Fermi level, and states are counted down to −12 eV, or −17 for Zn 3d. A shell may have gaps between its marks, so its centre is a mean and needn't be a level. Weight in a distant band can pull a mark far out, and the centre too.", "Densities of states are of both spins, and are converged to about 5%, except beside narrow peaks and in dips. Those at the Fermi level are averaged over about 0.1 eV, so beside a steep edge they take in its tail.", "The rest of the states lies in shells that aren't named, such as most elements' outer s, or in no orbital, as between the atoms. Most metals' empty p shells aren't projected on, so their neighbours' counts and shares take in part of that weight.", "The empty d shell of Ca is projected on for the shares, and not for the counts.", "The d shell of Ca is wide enough to take in part of the neighbours' states, so its weight at the Fermi level can be too high."], "values": {"filled_shells": {"Pd 4d": {"electrons_per_atom": 9.7, "centre_eV": -2.92, "lower_mark_eV": -3.3, "upper_mark_eV": -2.4}, "Zn 3d": {"electrons_per_atom": 10.0, "centre_eV": -7.21, "lower_mark_eV": -7.3, "upper_mark_eV": -7.1}}, "states_at_the_fermi_level_per_eV_per_atom": 0.59, "mean_states_per_eV_per_atom_in_ranges_from_the_fermi_level": {"−1.5 to 0 eV": 0.54, "−0.3 to 0 eV": 0.58, "0 to 0.3 eV": 0.79, "0 to 1.5 eV": 0.76}, "shares_at_the_fermi_level_percent": {"Ca 3d": 62, "Pd 4d": 1, "the rest": 36}, "states_at_the_fermi_level_per_eV_per_atom_of_its_element": {"Ca 3d": 0.55, "Pd 4d": 0.05, "Zn 3d": 0.006}}, "structure": {"cell": {"a": 3.635, "c": 13.271}, "sites": [["Ca", "2g", 0, 0, 0.3649], ["Ca", "2h", 0.5, 0.5, 0.1259], ["Pd", "1a", 0, 0, 0], ["Zn", "1d", 0.5, 0.5, 0.5]], "relaxed_in": "r²SCAN", "starting_structure": "a calculated one from the Alexandria database"}, "ground_state": {"method": "r²SCAN", "program": "our DFT code", "energy_above_hull_meV_per_atom": 46, "magnetic_order": "none"}, "notes_on_the_results": {"notes": ["Within 1.5 eV of the Fermi level the density of states, per eV and atom and averaged over about 0.1 eV, is highest (1.24) at +1.45 eV. Within 1.5 eV of the Fermi level it is lowest (0.41) at −1.35 eV."]}, "run_times": {"this_property": ["Our DFT code, r²SCAN single point with density of states, 2 runs (6 atoms, 300 k-points, 1,620-point k-mesh for the density of states): 42 to 49 s each on 4 vCPUs (Intel Xeon).", "Of these, the runs added for the analysis of the shells (methods run: r²SCAN) used 3.3 vCPU-minutes.", "Of these, the runs added for the analysis of the Fermi level (methods run: r²SCAN) used 2.8 vCPU-minutes.", "A calculation may also rest on runs that weren't added for it."]}}